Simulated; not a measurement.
{"formula": "AlHf4N3", "space_group": "P6_3/mmc", "property": "core-level shift in X-ray photoemission", "of": {"line": "Al 2p", "reference": "aluminium, in space group 225"}, "method": {"name": "r²SCAN without spin–orbit coupling, with a core electron lifted to the Fermi level on one atom in a supercell of 144 atoms, and the valence electrons relaxed (ΔSCF). Our own script subtracts the reference crystal's result", "program": "VASP 6.6.1", "known_error": "In our tests on 43 lines of metals it missed the measured shifts by 0.3 eV on average, and Pd's and Pt's in intermetallics were about 0.6 too high."}, "notes": ["A positive shift is a higher binding energy than the reference's. The initial-state part is from the level's depth in the ground state, and the screening part is positive where the hole is screened less well than in the reference. Satellites, vibrations and surfaces are left out.", "The level's depth is from the crystal's own cell, and the screening part from two runs of the supercell with the same settings, with the hole and without. There the hole's atom is a species of its own, and the others may have softer PAW files.", "The reference was calculated at its measured structure."], "structure": {"cell": {"a": 3.187, "c": 24.76}, "sites": [["Al", "2c", "1/3", "2/3", 0.25], ["Hf", "4e", 0, 0, 0.1578], ["Hf", "4f", "1/3", "2/3", 0.0549], ["N", "2a", 0, 0, 0], ["N", "4f", "1/3", "2/3", 0.6048]], "relaxed_in": "r²SCAN", "starting_structure": "a calculated one, made by putting other elements into a structure from the Materials Project or the Crystallography Open Database and relaxing it with the learned potential PET-OMat"}, "values": {"binding_energy_from_the_fermi_level_eV": 72.28, "binding_energy_shift_eV": -0.42, "initial_state_part_eV": -0.64, "screening_part_eV": 0.22, "counted_from": "the Fermi level", "reference_counted_from": "the Fermi level"}, "ground_state": {"method": "r²SCAN", "program": "our DFT code", "energy_above_hull_meV_per_atom": 21, "magnetic_order": "none"}, "run_times": {"this_property": ["VASP, r²SCAN ground state with its core levels, 2 runs: 12 s (1 atom, 23×23×23 k-mesh) and 2.8 min (16 atoms, 512 k-points) on 16 vCPUs.", "VASP, r²SCAN ΔSCF core-level binding energy from a ground state and a core-hole run, 2 runs: 77 s (27 atoms, 4×4×4 k-mesh) and 2.1 h (144 atoms, 32 k-points) on 16 vCPUs (AMD EPYC).", "Together these used 34 vCPU-hours.", "Its runs, timed or not, include those on its reference."]}}